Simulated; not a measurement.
{"subject": "Diffusion of one Ge adatom on Pt(111)", "series": ["Adatoms on Pt(111), in which the adatom changes", "Ge adatoms on metals' close-packed faces, in which the substrate's metal changes"], "substrate": "The cell has Pt₆₄ and one adatom, in 11.10 × 11.10 Å at 60°, and is 22.3 Å high. It was cut from the fcc crystal (a = 3.926 Å in r²SCAN+rVV10), with close-packed rows along x, and its lowest 32 atoms are held. The clean slab was relaxed in each semilocal method, also from one random shake, which found nothing lower by over 0.02 eV. No other reconstruction was tried, whatever the real face does.", "method": {"r²SCAN+rVV10": "Plane-wave PAW in the DFT code, with a cutoff of 570 eV (the middle of a smooth one), 3 × 3 k-points centred on Γ, Gaussian smearing of 0.15 eV extrapolated to zero, and a dipole correction. Sites and saddles were run without spin, unless a test of each found a lower magnetic state. Each site and saddle is converged to 0.03 eV/Å on DFT's own forces, and each saddle's DFT curvature along its path is negative or nearly zero, unless a doubt says otherwise. Forces had an SCF tolerance of 1e-6 eV an atom, which is looser than the default. Each energy had the default, and the program's search for lower electronic states.", "PBEsol": "Converged in the same way at its own lattice constant (-0.2%), with a cutoff of 420 eV. Its points began at r²SCAN+rVV10's, and it had no search of its own for other sites or paths.", "RPBE": "Converged in the same way at its own lattice constant (+1.7%), with a cutoff of 420 eV. Its points began at r²SCAN+rVV10's, and it had no search of its own for other sites or paths.", "search": "The learned potential PET-MAD-S v1.6.0 and then PET-OMAD-S v1.0.0, corrected to this case's 12 r²SCAN+rVV10 points, proposed the structures. From 6 unlike places it found 2 sites and traced 1 path between sites, and 4 exchanges with one surface atom, of which DFT followed the lowest if it came within about 0.6 eV of the hops. Every energy here is DFT's, but which sites a saddle joins, and the stability of each point in other directions, rest on that corrected potential. An exchange that DFT didn't follow can still end far below the adatom's lowest site.", "left_out": "The energies have no zero-point or thermal part, and no spin–orbit coupling. The cell is neutral, and the surface has no defects but those named."}, "known_errors": ["Against 87 measured barriers on flat faces, mostly of metals, r²SCAN+rVV10's median error is 26% (0.08 eV), more often too high than too low, which misses our mark of 20%. Between cases that share an adatom or a substrate and differ by over 0.1 eV, it has the right order in 169 of 186 pairs, with a mean error of 47% of the mean difference. The measurements have errors too, and those of different laboratories sometimes differ severalfold. On the 67 that all three have, the median errors are 25% in r²SCAN+rVV10, 26% in PBEsol and 19% in RPBE.", "Against 26 measured adsorption energies of metal atoms, nearly all on metals, r²SCAN+rVV10's median error is 26% (0.53 eV; always guessing the measured median gives 15%), and it binds too strongly in 21. That misses our mark of 10%.", "A harder search from other starts, begun on another potential, was made for 24 random cases of this sort. It changed none of 31 barriers by over 0.03 eV, and 2 more had a value in only one of the searches. Rearranged structures are only met by chance, and it met one over 0.1 eV below the usual search's lowest in 1 of those cases. In one its lowest site was 1.6 eV (20%) higher.", "In 15 random cases on flat metals, two more layers with a finer k-mesh and more vacuum changed barriers by a mean of 0.01 eV (2% of their mean size) and at most 0.03 eV, and adsorption energies by a mean of 0.04 eV (1% or less of their mean size) and at most 0.14 eV. In 1 case the larger cell gave no barrier. In one more the two cells' lowest sites were unlike structures, 2.8 eV apart.", "In 11 random cases on flat metals, a wider cell changed barriers by a mean of 0.01 eV (3% of their mean size) and at most 0.07 eV, and adsorption energies by a mean of 0.04 eV (1% of their mean size) and at most 0.11 eV. In one more the two cells' lowest sites were unlike structures, 1.1 eV apart."], "meanings": "An adsorption energy is from the clean slab and the free atom, and is negative where the atom binds. A barrier for hopping is the highest saddle on the lowest route that was found from the adatom's lowest site to a copy of it, less that site's energy. A structure counts as rearranged, and not as a site, if an atom of the slab has left its place, or if the adatom lies over 2 Å below where it would touch the slab from above (by covalent radii).", "doubts": ["Some of these results are doubtful; see the notes after them."], "energies_eV": {"barrier for hopping, in the easiest direction": {"r²SCAN+rVV10": 0.273, "PBEsol": 0.252, "RPBE": 0.231}, "adsorption energy": {"r²SCAN+rVV10": -5.786, "PBEsol": -5.816, "RPBE": -4.913}}, "agreement_between_methods": ["The barrier for hopping spans 0.042 eV among these 3 methods, or 17% of their mean size.", "The adsorption energy spans 0.903 eV among these 3 methods, or 16% of their mean size.", "They agree on the sign of each energy that more than one of them gives."], "rates_per_second": {"about": "At 25, 100, 250 and 400 °C, for crossing one copy of that saddle from the site that its barrier counts from, by transition-state theory with no tunnelling or recrossing. Every method takes r²SCAN+rVV10's prefactors, which treat the adatom alone, on a held slab, as a quantum harmonic oscillator. The prefactors haven't been checked against measurements, and an error of 0.1 eV in a barrier changes a rate 49-fold at 25 °C and 5.6-fold at 400 °C.", "hopping, in the easiest direction": {"prefactor": "2.7e12, 2.7e12, 2.7e12, 2.7e12 (from vibrations of 3.6, 3.6 and 6.7 THz at the site, and 4.7 and 6.8 THz across the saddle)", "r²SCAN+rVV10": "6.6e7, 5.6e8, 6.4e9, 2.5e10", "PBEsol": "1.5e8, 1.1e9, 1.0e10, 3.5e10", "RPBE": "3.4e8, 2.1e9, 1.6e10, 5.1e10", "fastest_over_slowest": "5.1, 3.7, 2.5, 2.1"}}, "routes_in_r²SCAN+rVV10": {"barrier for hopping, in the easiest direction": "Routes of this height span the whole plane. On the corrected potential one of them has 2 moves, of 1.6 and 1.6 Å, and advances by (1.4, -2.4) Å."}, "sites_and_saddles_in_r²SCAN+rVV10": {"lowest site": {"place": "an fcc hollow (above no atom of the second layer)", "nearest_neighbours_A": "3 Pt at 2.43", "height_over_the_clean_slab's_outermost_atom_A": 1.9, "most_displaced_atom_of_the_slab": "Pt, by 0.11 Å", "adatom's_Bader_charge_e": 0.68, "adatom's_Hirshfeld_moment_muB": 0.0, "change_in_the_work_function_eV": -0.29, "atoms_around_the_adatom_A": "Ge 0.00 0.00 0.00; Pt 1.42 -0.82 -1.80; Pt 0.00 1.64 -1.80; Pt -1.42 -0.82 -1.80; Pt 2.81 1.62 -1.90; Pt 0.00 -3.24 -1.90; Pt -2.81 1.62 -1.90"}, "saddle of the hop": {"energy_over_the_lowest_site_eV": 0.273, "place": "a bridge", "nearest_neighbours_A": "2 Pt at 2.37", "height_over_the_clean_slab's_outermost_atom_A": 1.9, "most_displaced_atom_of_the_slab": "Pt, by 0.12 Å", "adatom's_Bader_charge_e": 0.68, "adatom's_Hirshfeld_moment_muB": 0.0, "change_in_the_work_function_eV": -0.32, "adatom's_rough_share_of_the_motion_along_the_path": 0.88, "atoms_around_the_adatom_A": "Ge 0.00 0.00 0.00; Pt 0.73 -1.29 -1.85; Pt -0.75 1.28 -1.85; Pt -2.06 -1.19 -1.81; Pt 2.07 1.20 -1.82; Pt 0.70 3.63 -1.91; Pt 3.49 -1.21 -1.91; Pt -0.70 -3.64 -1.90; Pt -3.50 1.22 -1.90"}, "other site 1": {"energy_over_the_lowest_site_eV": 0.003, "place": "an hcp hollow (above an atom of the second layer)", "nearest_neighbours_A": "3 Pt at 2.43", "height_over_the_clean_slab's_outermost_atom_A": 1.88, "most_displaced_atom_of_the_slab": "Pt, by 0.11 Å", "adatom's_Bader_charge_e": 0.68, "adatom's_Hirshfeld_moment_muB": 0.0, "change_in_the_work_function_eV": -0.3, "atoms_around_the_adatom_A": "Ge 0.00 0.00 0.00; Pt 0.00 -1.65 -1.78; Pt -1.43 0.83 -1.78; Pt 1.43 0.83 -1.78; Pt -2.80 -1.62 -1.88; Pt 2.80 -1.62 -1.88; Pt 0.00 3.23 -1.88; Pt 0.00 0.00 -4.12"}}, "clean_surface": {"work_function_eV": {"r²SCAN+rVV10": 5.83, "PBEsol": 5.81, "RPBE": 5.55}, "top_layer's_d_band_centre_from_the_Fermi_level_eV": {"r²SCAN+rVV10": {"Pt": -2.36}}}, "free_atom": {"moment_muB": {"r²SCAN+rVV10": 2.0, "PBEsol": 2.0, "RPBE": 2.0}}, "notes_on_the_results": {"doubts": ["For the lowest site, saddle of the hop, other site 1 and clean slab, the program warned in r²SCAN+rVV10 that it couldn't rule out a lower magnetic state."]}, "run_times": ["r²SCAN+rVV10 relaxation of a bulk metal in the DFT code (1 atoms): 10 s on 8 vCPUs (AMD EPYC).", "r²SCAN+rVV10 relaxation of a clean slab (64 atoms): 1,161 s on 16 vCPUs (AMD EPYC).", "search for sites and paths on the learned potential PET-MAD-S v1.6.0 (65 atoms): 238 s on 8 vCPUs (AMD EPYC).", "r²SCAN+rVV10 single points that steer the search in the DFT code, 2 runs (65 atoms): 14 to 23 s each on one H100.", "search for sites and paths on the learned potential PET-OMAD-S v1.0.0, corrected to the DFT points so far, 2 runs (65 atoms): 63 to 143 s each on 8 vCPUs (AMD EPYC, Intel Xeon).", "r²SCAN+rVV10 points that settle a minimum, and its search for lower states, in the DFT code, 2 runs (65 atoms): 70 to 73 s each on one H100.", "r²SCAN+rVV10 points that settle a saddle, and its search for lower states, in the DFT code (65 atoms): 84 s on one H100.", "r²SCAN+rVV10 single point of a clean slab, with the search for lower states, in the DFT code (64 atoms): 1,027 s on 16 vCPUs (AMD EPYC).", "r²SCAN+rVV10 states of a free atom in the DFT code (1 atoms): 449 s on 8 vCPUs (Intel Xeon).", "r²SCAN+rVV10 single points for the adatom's vibrations in the DFT code, 2 runs (65 atoms): 28 s each on one H100.", "PBEsol relaxation of a bulk metal in the DFT code (1 atoms): 7 s on 8 vCPUs (AMD EPYC).", "PBEsol relaxation of a clean slab, 2 runs (64 atoms): 21 to 217 s each on 16 vCPUs (AMD EPYC).", "PBEsol single point of a clean slab, with the search for lower states, in the DFT code (64 atoms): 193 s on 16 vCPUs (AMD EPYC).", "PBEsol states of a free atom in the DFT code (1 atoms): 44 s on 8 vCPUs (Intel Xeon).", "PBEsol points that settle a saddle, and its search for lower states, in the DFT code (65 atoms): 28 s on one H100.", "PBEsol points that settle a minimum, and its search for lower states, in the DFT code, 2 runs (65 atoms): 24 to 34 s each on one H100.", "RPBE relaxation of a bulk metal in the DFT code (1 atoms): 8 s on 8 vCPUs (AMD EPYC).", "RPBE relaxation of a clean slab, 2 runs (64 atoms): 15 to 217 s each on 16 vCPUs (AMD EPYC).", "RPBE single point of a clean slab, with the search for lower states, in the DFT code (64 atoms): 237 s on 16 vCPUs (AMD EPYC).", "RPBE states of a free atom in the DFT code (1 atoms): 73 s on 8 vCPUs (AMD EPYC 9755).", "RPBE points that settle a saddle, and its search for lower states, in the DFT code (65 atoms): 28 s on one H100.", "RPBE points that settle a minimum, and its search for lower states, in the DFT code, 2 runs (65 atoms): 26 to 27 s each on one H100."]}